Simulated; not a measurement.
{"formula": "Hf7TiO16", "space_group": "P1", "property": "band gap", "method": {"name": "HSE06, without phonons or spin–orbit coupling, but for the values that name the coupling", "program": "dft"}, "notes": ["Whether the gap is direct is left open, since the calculated cell is nearly 2 copies of a smaller one, whose bands it folds together.", "The change that spin–orbit coupling makes to the gap is from HSE06 made self-consistent with it."], "structure": {"cell": {"a": 7.06, "b": 7.124, "c": 7.235, "alpha": 118.87, "beta": 119.17, "gamma": 90.49}, "sites": [["Hf", "1a", 0, 0, 0], ["Hf", "1a", 0.0075, 0.5163, 0.0634], ["Hf", "1a", 0.0269, 0.5351, 0.5632], ["Hf", "1a", 0.4781, 0.4805, 0.4979], ["Hf", "1a", 0.4913, 0.5043, 0.9958], ["Hf", "1a", 0.5164, 0.0303, 0.5565], ["Hf", "1a", 0.9709, 0.9864, 0.4948], ["Ti", "1a", 0.5167, 0.0335, 0.071], ["O", "1a", 0.0901, 0.3517, 0.2545], ["O", "1a", 0.1578, 0.5201, 0.8902], ["O", "1a", 0.1704, 0.915, 0.8098], ["O", "1a", 0.2937, 0.1664, 0.6597], ["O", "1a", 0.3516, 0.706, 0.3921], ["O", "1a", 0.3646, 0.1249, 0.3001], ["O", "1a", 0.3793, 0.6273, 0.7487], ["O", "1a", 0.4819, 0.3355, 0.1593], ["O", "1a", 0.5891, 0.8594, 0.2433], ["O", "1a", 0.6491, 0.0246, 0.9026], ["O", "1a", 0.6568, 0.4096, 0.7998], ["O", "1a", 0.8001, 0.6686, 0.6678], ["O", "1a", 0.8363, 0.2129, 0.3938], ["O", "1a", 0.8638, 0.6293, 0.3029], ["O", "1a", 0.8755, 0.1294, 0.7555], ["O", "1a", 0.9851, 0.8443, 0.1669]], "relaxed_in": "r²SCAN", "starting_structure": "an ordered model of a disordered alloy, made by putting other elements into a structure from the Materials Project or the Crystallography Open Database and relaxing it with the learned potential PET-OMat"}, "values": {"band_gap_eV": 4.75, "gap_type": null, "least_direct_gap_eV": null, "band_gap_with_spin_orbit_eV": 4.74}, "ground_state": {"method": "r²SCAN", "program": "dft", "energy_above_hull_meV_per_atom": 38, "band_gap_eV": 3.46, "band_gap_with_spin_orbit_eV": 3.45, "magnetic_order": "none"}, "notes_on_the_results": {"on_the_method": {"known_error": "In our tests on 35 oxides of early transition metals to which it gave over 4 eV, HSE06's gap was always wider than the measured one, mostly an edge of absorption, by 1.0 eV on average."}}, "run_times": {"this_property": ["HSE06 single point with band energies, 2 runs (24 atoms, 3×3×3 k-mesh): 54 s (bands at 1 k-point) and 75 s (bands at 8 k-points) on 16 vCPUs (AMD EPYC).", "HSE06+SOC single point with band energies (24 atoms, 3×3×3 k-mesh, bands at 1 k-point): 5.8 min on 16 vCPUs (AMD EPYC).", "Together these used 2.1 vCPU-hours."]}}